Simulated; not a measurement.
{"formula": "YZnAsO", "space_group": "P4/nmm", "property": "effective masses", "method": {"name": "r²SCAN without spin–orbit coupling or phonons, as the bare bands' conductivity masses, averaged over each edge's carriers at 300 K", "program": "The DFT code and BoltzTraP2 26.3.1", "known_error": "In our tests against HSE06 with spin–orbit coupling, r²SCAN's mean masses were 8% off for the electrons of 12 semiconductors and 13% off for the holes of nine, which were mostly too light."}, "notes": ["A carrier's mass is the harmonic mean over directions.", "The distance to the next band is the least at one k-point, among the states within 0.1 eV of the edge.", "Coordinates of k are in the reciprocal axes of the conventional cell.", "The remaining notes are on the crystal's structure and ground state.", "The gap in r²SCAN is typically 20 to 30% too narrow, by our tests."], "values": {"electron_mass_mₑ": 0.6, "electron_masses_by_direction_mₑ": {"in the ab plane": 0.51, "along c": 0.95}, "electron_density_of_states_mass_mₑ": 1.7, "effective_density_of_conduction_states_at_300_K_per_cm3": 5.7e+19, "conduction_bottom_at": "Γ", "distance_to_the_next_conduction_band_eV": 0.0, "hole_mass_mₑ": 0.4, "hole_masses_by_direction_mₑ": {"in the ab plane": 0.29, "along c": 1.9}, "hole_density_of_states_mass_mₑ": 2.8, "effective_density_of_valence_states_at_300_K_per_cm3": 1.2e+20, "valence_top_at": "near k = (0.14, 0, 0)", "distance_to_the_next_valence_band_eV": 0.0}, "structure": {"origin_choice": 2, "cell": {"a": 3.938, "c": 8.879}, "sites": [["Y", "2c", 0.25, 0.25, 0.3782], ["Zn", "2a", 0.75, 0.25, 0], ["As", "2c", 0.25, 0.25, 0.8197], ["O", "2b", 0.75, 0.25, 0.5]], "relaxed_in": "r²SCAN", "starting_structure": "a calculated one from the Materials Project"}, "ground_state": {"method": "r²SCAN", "program": "dft", "energy_above_hull_meV_per_atom": 0, "magnetic_order": "none"}, "notes_on_the_results": {"notes": ["The valence band comes within 0.02 eV of its top at Γ too."]}, "run_times": {"this_property": ["r²SCAN single point with band energies, 2 runs (8 atoms, 64 k-points): 2 s (bands at 1 k-point) and 4 s (bands at 50 k-points) on 4 vCPUs (AMD EPYC).", "r²SCAN single point with band energies, 5 runs (8 atoms, 64 k-points): from 7 s (bands at 221 k-points) to 18 s (bands at 320 k-points) on 16 vCPUs, summing to 53 s.", "BoltzTraP2, band interpolation and Boltzmann transport (8 atoms, 6 bands, 736 irreducible k-points): 23 s on 4 vCPUs (Intel Xeon).", "Together these used 16 vCPU-minutes."]}}